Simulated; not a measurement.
{"formula": "LaZrAs", "space_group": "P4/nmm", "property": "magnetic ground state among collinear orders", "method": {"name": "r²SCAN+rVV10", "program": "dft", "known_error": "On metals with no moment on V to Ni or in an f shell in our tests, it told rightly whether a magnet has a net moment or is an antiferromagnet in 4 of 7, gave moments to 7 of 18 that have no magnetic order, and made weak magnets' moments several times too large. Its competing phases and elements may have used any of our builds. Put on one zero, their energies agreed within 0.13 meV per atom in nine of ten, but about one magnetic run in fifty ended in another state."}, "notes": ["The moments are spins alone, and a site's is that within a sphere whose radius is about 0.4 of its atom's shortest bond.", "r²SCAN+rVV10 can give a metal moments that are too large, or that the real one lacks, and can choose the wrong order."], "caution": "Some of these results are doubtful; see the notes after them.", "values": {"magnetic_order": "antiferromagnetic", "kind_of_order_is_decided_in_this_method": false, "net_moment_μB_per_formula_unit": 0.0, "site_moments_μB": {"La": [0.22, -0.22]}, "list_of_orders": [{"order": "the ground state's order (spins opposed in all of the La–La pairs at 6.71 Å)", "energy_meV_per_magnetic_atom": -2.9}, {"order": "parallel spins", "energy_meV_per_magnetic_atom": 0}, {"order": "no moments", "energy_meV_per_magnetic_atom": 62}]}, "structure": {"origin_choice": 2, "cell": {"a": 4.202, "c": 8.442}, "sites": [["La", "2c", 0.25, 0.25, 0.3562], ["Zr", "2a", 0.75, 0.25, 0], ["As", "2c", 0.25, 0.25, 0.7661]], "relaxed_in": "r²SCAN+rVV10", "starting_structure": "a calculated one from the Alexandria database"}, "ground_state": {"method": "r²SCAN+rVV10", "program": "dft", "energy_above_hull_meV_per_atom": 70}, "notes_on_the_results": {"notes": ["By their coarse meshes of k-points, the list's energies can be several meV off.", "The magnetic order is undecided, since the lowest states are too close to rank with confidence. One of them has a net moment of 0.6 μB per formula unit, and the values are for another. Spins are parallel out to 5.94 Å, and opposed in all of the La–La pairs at 6.71 Å and in none at 7.07 Å. The spins form (001) layers 2.4 to 6.0 Å apart, two up and two down.", "This is the lowest state found from seven collinear starts. The list's distances and energies, per La, are from rougher runs with fewer k-points, on the structure relaxed from parallel spins. With the full k-points, and relaxed only where that promised a gain, this state lies 1.7 meV per La below parallel spins. Relaxing this order promised next to no gain, so its structure is the one to which the parallel start relaxed."]}}